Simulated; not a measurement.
{"formula": "TiVSe4", "space_group": "P2/m", "property": "orbital make-up of the electronic states", "method": {"name": "r²SCAN+rVV10, with Löwdin's projections of the states", "program": "our DFT code", "known_error": "In our tests on 61 crystals, our DFT code and VASP agreed within 0.05 eV on a centre and 1 point on a share nine times in ten, but another choice of orbitals often changes a share by 10 to 60% of itself, and typically moves a centre by 0.1 eV, or by 0.3 for an early metal's d and 0.7 for a metal's p."}, "notes": ["Our DFT code projects the states on free atoms' orbitals, made orthogonal by Löwdin's method, and our own script averages over energy, so counts and shares are approximate.", "A shell's centre is the mean energy of the middle 80% of its filled states, over all its element's atoms, and its marks are the means around their 10% and 90% points. Its count includes its share of the bonds, so a formally empty shell has one too.", "Energies are from the Fermi level, and states are counted down to −17 eV. A shell may have gaps between its marks, so its centre is a mean and needn't be a level. Weight in a distant band can pull a mark far out, and the centre too.", "Densities of states are of both spins, and are converged to about 5%, except beside narrow peaks and in dips. Those at the Fermi level are averaged over about 0.1 eV, so beside a steep edge they take in its tail.", "The rest of the states lies in shells that aren't named, such as most elements' outer s, or in no orbital, as between the atoms. Most metals' empty p shells aren't projected on, so their neighbours' counts and shares take in part of that weight.", "These states are calculated without spin–orbit coupling, which would split Se 4p.", "The remaining notes are on the crystal's structure and ground state.", "Without a U, r²SCAN+rVV10 can turn an insulating sulfide or selenide with moments into a metal, as r²SCAN did GaV₄S₈ in our tests, though most such metals had no gap in HSE06 either.", "r²SCAN+rVV10 can give a metal moments that are too large, or that the real one lacks, and can choose the wrong order."], "structure": {"cell": {"a": 6.026, "b": 3.465, "c": 6.085, "beta": 90.24}, "sites": [["Ti", "1a", 0, 0, 0], ["V", "1e", 0.5, 0.5, 0], ["Se", "2m", 0.337, 0, 0.7498], ["Se", "2n", 0.1683, 0.5, 0.254]], "relaxed_in": "r²SCAN+rVV10", "starting_structure": "a calculated one from the Materials Project"}, "values": {"filled_shells": {"Ti 3d": {"electrons_per_atom": 2.7, "centre_eV": -2.76, "lower_mark_eV": null, "upper_mark_eV": -1.0}, "V 3d": {"electrons_per_atom": 3.7, "centre_eV": -2.18, "lower_mark_eV": -5.3, "upper_mark_eV": -0.3}, "Se 4p": {"electrons_per_atom": 4.4, "centre_eV": -2.92, "lower_mark_eV": -4.8, "upper_mark_eV": -1.1}}, "states_at_the_fermi_level_per_eV_per_atom": 0.29, "mean_states_per_eV_per_atom_in_ranges_from_the_fermi_level": {"−1.5 to 0 eV": 0.53, "−0.3 to 0 eV": 0.43, "0 to 0.3 eV": 0.32, "0 to 1.5 eV": 0.59}, "shares_at_the_fermi_level_percent": {"Se 4p": 45, "V 3d": 39, "Ti 3d": 13, "the rest": 3}, "states_at_the_fermi_level_per_eV_per_atom_of_its_element": {"Ti 3d": 0.22, "V 3d": 0.69, "Se 4p": 0.2}}, "ground_state": {"method": "r²SCAN+rVV10", "program": "our DFT code", "energy_above_hull_meV_per_atom": 11, "magnetic_order": "ferromagnetic"}, "notes_on_the_results": {"notes": ["Part of Ti 3d lies far down, among the s bands, which pull its lower mark down to −7.1 eV, so that isn't given as a value.", "Within 1.5 eV of the Fermi level the density of states, per eV and atom and averaged over about 0.1 eV, is highest (0.93) at +1.30 eV. Within 1.5 eV of the Fermi level it is lowest (0.27) at +0.05 eV."]}, "run_times": {"this_property": ["Our DFT code, r²SCAN+rVV10 single point with density of states (6 atoms, 360 k-points, 2,299-point k-mesh for the density of states, spin-polarised): 60 s on 16 vCPUs (AMD EPYC)."]}}